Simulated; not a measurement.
{"material": "Ti₃Ga on AlGaN₂(0001)", "family": "contacts to nitride semiconductors", "design": {"semiconductor": "AlGaN2", "face": "(0001)", "contact": "Ti3Ga"}, "name": "Ti₃Ga on AlGaN₂(0001)", "semiconductor": "AlGaN2", "semiconductor_face": "(0001)", "contact": "Ti3Ga", "contact_structure": "relaxed from COD 1523233", "contact_space_group": "P6_3/mmc", "spin": "none, so any magnetic order is left out", "terminating_element": null, "segregated_element": null, "method": "Periodic cells of alternating semiconductor and contact, each with two interfaces and its own orientation of the contact, which takes the strain. The learned potential PET-MAD chose each cell's endings and arrangement. Our DFT code then relaxed all but the semiconductor's middle in r²SCAN (PAW, 480 eV). A barrier joins r²SCAN's Fermi level to the bulk's HSE06 band edges through the electrostatic potential in that middle, with spin–orbit coupling in the valence edge. It is the named face's, and the interface energy is the mean of that face's and the opposite one's. The interface energy is against the bulk semiconductor and the strained contact, whose strain energy is the learned potential's, at the chemical potentials given, which are in the middle of any range that is left free, and against the pure element for any added atoms. That with no reservoir has each cell at the potentials that favour it least, of those that the two crystals allow with the difference between the two mixed elements held as given. A relaxation has settled once its forces are under 0.12 eV/Å and the next step promises under 0.03 eV, or once they are under 0.35 eV/Å and two steps have gained under 0.03 eV.", "check_against_measurements": {"summary": "This method failed its comparison with measurements on such contacts. Against published electron barriers of 13 contacts on GaN and AlN, it was 1.16 eV off (root mean square), though studies of n-type and p-type layers differ by more than that among themselves. Within one study, the difference between two contacts was 1.00 eV off, which is worse than the 0.42 eV of predicting none. AlGaN₂, BN, most compounds and interface energies are unchecked. That comparison came before the search was made to favour stoichiometric faces, and a rerun of most of its cases was still worse than predicting none. The calculated gaps of GaN and AlN are 3.15 and 5.61 eV, against a measured 3.43 (Liu et al., MRS Proceedings) and 6.02 (Physical Review B 82, 075208, 2010). So these values are this method's, and aren't known to be a real contact's.", "properties": {}}, "notes": ["across this face the ordered alloy is a stack of pure planes, and each face is tried with only three of its four endings, so which parent compound's layer the contact meets, and a surplus of up to a plane, needn't be a preference", "on this polar face the barrier is rough, as the potential's slope in the semiconductor's middle is followed in a straight line to the face", "every interface is clean and at 0 K; the search lets the outer 3 to 4 Å of each crystal mix, which for a reactive metal can take up most or all of the contact, as that may be only 11 Å thick", "the search is short and can miss the lowest arrangement, and the barriers have no image lowering or band bending", "the k-mesh is shifted to leave out the zone's centre, so states at a band's very edge aren't sampled; a negative barrier means that the Fermi level lies in the band, and its size is rough", "VASP supplied the band edges' small steps from the k-mesh to the true extrema, and the spin–orbit shift", "the two mixed elements' chemical potentials differ as the energies of formation of AlN and GaN do, or as nearly as the contact allows", "in choosing the cells, any more or less N than a stoichiometric face has was priced at whichever end of the semiconductor's range of chemical potentials favours it least", "AlGaN₂ is an ordered crystal, which stands for the alloy with equal parts", "the search could add or remove outer atoms, so the element that meets the contact needn't be the one that usually ends this face"], "caution": "Some of these results are doubtful; see the notes after them.", "electron_barrier_eV": 1.21, "hole_barrier_eV": 2.98, "hse06_band_gap_eV": 4.18, "interface_energy_J_per_m2": -2.72, "interface_energy_with_no_reservoir_J_per_m2": -1.44, "values_are": "means over the cells", "cells_without_a_result": 0, "barrier_standard_error_eV": 0.27, "barrier_standard_error_is": "from the 0.27 eV by which such a contact's cells usually scatter", "chemical_potentials_against_the_elements_eV": {"Al": -2.6, "Ga": -0.65, "N": -0.65, "Ti": -0.26}, "cells": [{"contact_face": "(0001)", "contact_strains_percent": [-4.2, -4.2], "area_angstrom2": 25.7, "formula": "Al12Ga19N31Ti19", "electron_barrier_eV": 1.21, "hole_barrier_eV": 2.98, "interface_energy_J_per_m2": -2.72, "rough_electron_barrier_at_the_opposite_face_eV": 2.09, "k_mesh": [6, 6, 1], "largest_force_eV_per_angstrom": 0.074, "relaxation_settled": true, "thickest_mixed_layer_angstrom": 3.4, "contact_atoms": 23, "contact_atoms_over_3.6_angstrom_from_the_semiconductors": 9, "structure_from_the_learned_potential": {"lattice_angstrom": [[0.0, 5.448, 0.0], [-4.718, -2.724, 0.0], [-0.042, -1.327, 39.604]], "species": ["Ga", "Ti", "Ti", "Ti", "N", "Ti", "Ti", "Ti", "N", "N", "N", "Ti", "Ga", "Ga", "Ga", "N", "N", "N", "Al", "Al", "Al", "N", "N", "N", "Ga", "Ga", "Ga", "N", "N", "N", "Al", "Al", "Al", "N", "N", "N", "Ga", "Ga", "Ga", "N", "N", "N", "Al", "Al", "Al", "N", "N", "N", "Ga", "Ga", "Ga", "N", "N", "N", "Al", "Al", "Al", "N", "N", "N", "Ga", "Ga", "Ga", "N", "N", "N", "Ti", "Ti", "Ti", "Ti", "Ti", "Ti", "Ga", "Ti", "Ga", "Ti", "Ti", "Ga", "Ti", "Ti", "Ti"], "cartesian_positions_angstrom": [[-3.116, -0.462, -16.865], [-0.763, 3.61, -16.675], [-3.088, 2.289, -16.596], [-0.784, 0.908, -16.385], [-4.654, 2.023, -15.264], [-3.404, 0.407, -14.454], [-1.684, 2.9, -13.714], [-0.108, 0.142, -13.482], [-1.891, -0.643, -13.168], [0.017, 2.137, -13.164], [-3.172, 1.855, -12.967], [-3.224, 0.121, -11.924], [-1.567, 4.489, -9.904], [-0.037, 1.8, -9.889], [-3.119, 1.856, -9.849], [-1.57, 4.537, -7.904], [-0.004, 1.814, -7.904], [-3.145, 1.823, -7.879], [-3.144, -0.003, -7.316], [-0.005, 0.001, -7.314], [-1.57, 2.727, -7.309], [-3.148, -0.001, -5.434], [-0.003, 0.001, -5.431], [-1.572, 2.726, -5.429], [-4.719, -0.908, -4.754], [-1.574, 4.542, -4.754], [-3.147, 1.817, -4.757], [-4.718, -0.908, -2.798], [-1.573, 4.54, -2.798], [-3.145, 1.816, -2.798], [-3.145, 0.0, -2.226], [0.0, 0.0, -2.226], [-1.573, 2.724, -2.226], [-3.145, 0.0, -0.334], [0.0, 0.0, -0.334], [-1.573, 2.724, -0.334], [-4.718, -0.908, 0.334], [-1.573, 4.54, 0.334], [-3.145, 1.816, 0.334], [-4.718, -0.908, 2.3], [-1.573, 4.54, 2.3], [-3.145, 1.816, 2.3], [-3.145, 0.0, 2.872], [0.0, 0.0, 2.872], [-1.573, 2.724, 2.872], [-3.147, 0.001, 4.772], [-0.001, 0.001, 4.772], [-1.574, 2.725, 4.772], [-4.719, -0.907, 5.421], [-1.574, 4.541, 5.421], [-3.146, 1.817, 5.421], [-3.145, 1.817, 7.4], [0.0, 1.816, 7.4], [-1.573, -0.907, 7.4], [-1.572, 2.726, 7.948], [-4.717, 2.724, 7.948], [-3.146, 0.001, 7.948], [-1.573, 2.73, 9.861], [-4.715, 2.723, 9.861], [-3.151, -0.0, 9.861], [-3.137, 1.814, 10.488], [-0.007, 1.812, 10.488], [-1.574, -0.898, 10.488], [-3.11, 1.797, 12.48], [-1.578, -0.872, 12.481], [-0.033, 1.789, 12.482], [-4.72, 0.907, 13.194], [-3.147, 3.63, 13.225], [-1.575, 0.906, 13.364], [-3.917, -0.461, 15.779], [-3.942, 2.282, 15.792], [-1.586, 3.621, 15.79], [-1.575, 0.906, 15.988], [-3.13, 0.914, 18.208], [-3.149, -1.817, 18.202], [-0.807, -0.432, 18.227], [-0.801, 2.254, 18.2], [-1.578, 0.918, 20.635], [-3.936, 2.296, 20.614], [-3.924, -0.455, 20.523], [-1.594, 3.648, 20.595]]}, "structure_relaxed_in_r2scan": {"lattice_angstrom": [[0.0, 5.448, 0.0], [-4.718, -2.724, 0.0], [-0.118, -1.336, 39.586]], "species": ["Ga", "Ti", "Ti", "Ti", "N", "Ti", "Ti", "Ti", "N", "N", "N", "Ti", "Ga", "Ga", "Ga", "N", "N", "N", "Al", "Al", "Al", "N", "N", "N", "Ga", "Ga", "Ga", "N", "N", "N", "Al", "Al", "Al", "N", "N", "N", "Ga", "Ga", "Ga", "N", "N", "N", "Al", "Al", "Al", "N", "N", "N", "Ga", "Ga", "Ga", "N", "N", "N", "Al", "Al", "Al", "N", "N", "N", "Ga", "Ga", "Ga", "N", "N", "N", "Ti", "Ti", "Ti", "Ti", "Ti", "Ti", "Ga", "Ti", "Ga", "Ti", "Ti", "Ga", "Ti", "Ti", "Ti"], "cartesian_positions_angstrom": [[-3.013, -0.412, -16.822], [-0.647, 3.671, -16.706], [-2.994, 2.319, -16.598], [-0.678, 1.008, -16.309], [-4.57, 2.123, -15.256], [-3.427, 0.439, -14.418], [-1.694, 2.853, -13.631], [-0.131, 0.114, -13.465], [-1.911, -0.669, -13.193], [0.018, 2.104, -13.18], [-3.219, 1.813, -12.919], [-3.213, 0.058, -11.901], [-1.583, 4.506, -9.885], [-0.044, 1.789, -9.875], [-3.138, 1.846, -9.85], [-1.579, 4.535, -7.889], [-0.015, 1.809, -7.883], [-3.155, 1.819, -7.864], [-3.156, -0.004, -7.329], [-0.012, -0.003, -7.319], [-1.581, 2.723, -7.317], [-3.149, -0.004, -5.425], [-0.006, -0.002, -5.418], [-1.576, 2.723, -5.417], [-4.722, -0.91, -4.765], [-1.578, 4.539, -4.764], [-3.15, 1.813, -4.768], [-4.718, -0.908, -2.798], [-1.573, 4.54, -2.798], [-3.145, 1.816, -2.798], [-3.145, 0.0, -2.226], [0.0, 0.0, -2.226], [-1.573, 2.724, -2.226], [-3.145, 0.0, -0.334], [0.0, 0.0, -0.334], [-1.573, 2.724, -0.334], [-4.718, -0.908, 0.334], [-1.573, 4.54, 0.334], [-3.145, 1.816, 0.334], [-4.718, -0.908, 2.3], [-1.573, 4.54, 2.3], [-3.145, 1.816, 2.3], [-3.145, 0.0, 2.872], [0.0, 0.0, 2.872], [-1.573, 2.724, 2.872], [-3.146, -0.001, 4.769], [0.0, -0.001, 4.769], [-1.572, 2.723, 4.769], [-4.718, -0.909, 5.428], [-1.573, 4.539, 5.428], [-3.145, 1.815, 5.428], [-3.145, 1.813, 7.392], [-0.001, 1.814, 7.393], [-1.572, -0.91, 7.393], [-1.574, 2.722, 7.964], [-4.717, 2.721, 7.963], [-3.146, -0.003, 7.964], [-1.573, 2.724, 9.86], [-4.715, 2.718, 9.859], [-3.148, -0.004, 9.86], [-3.138, 1.809, 10.522], [-0.007, 1.807, 10.518], [-1.574, -0.903, 10.519], [-3.119, 1.798, 12.494], [-1.577, -0.878, 12.488], [-0.032, 1.792, 12.485], [-4.723, 0.899, 13.188], [-3.148, 3.632, 13.219], [-1.579, 0.903, 13.393], [-3.906, -0.477, 15.802], [-3.914, 2.281, 15.844], [-1.576, 3.615, 15.829], [-1.562, 0.895, 15.992], [-3.118, 0.929, 18.204], [-3.132, -1.81, 18.199], [-0.791, -0.423, 18.257], [-0.786, 2.251, 18.177], [-1.576, 0.938, 20.627], [-3.931, 2.329, 20.639], [-3.921, -0.442, 20.489], [-1.591, 3.669, 20.592]]}}], "notes_on_the_results": {"notes": ["in its cell the two crystals have mixed, so the interface isn't abrupt: the barrier there is that of the mixed layer found, and not of the contact's own crystal and face, and the interface energy includes the heat of that reaction, as far as this thin cell and short search let it go", "the search could add or remove atoms at the chemical potentials given, as if from a reservoir, and the interface energy includes what that gained; had the two crystals been their only source, with pure elements left over or the alloy's proportions shifted, the same cells would give −1.44 J/m², or less if those elements reacted in turn"]}, "run_times": ["structure search with the learned potential PET-MAD, 2 runs (81 to 162 atoms): 316 to 1,059 s each on 16 vCPUs (AMD EPYC, Intel Xeon).", "r²SCAN relaxation in our DFT code (81 atoms): 151 s on 16 vCPUs (AMD EPYC).", "r²SCAN single point in our DFT code (81 atoms): 391 s on 16 vCPUs (Intel Xeon)."]}